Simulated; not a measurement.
{"material": "VPt₂ on ZnSe(001)", "family": "metallic compounds on III–V and II–VI semiconductors", "design": {"semiconductor": "ZnSe", "face": "(001)", "contact": "VPt2"}, "name": "VPt₂ on ZnSe(001)", "semiconductor": "ZnSe", "semiconductor_face": "(001)", "contact": "VPt2", "contact_structure": "relaxed from COD 1538092", "contact_space_group": "Immm", "spin": "none, so any magnetic order is left out", "terminating_element": null, "segregated_element": null, "method": "Periodic cells of alternating semiconductor and contact, each with two interfaces and its own orientation of the contact, which takes the strain. The learned potential PET-MAD chose each cell's endings and arrangement. Our DFT code then relaxed all but the semiconductor's middle in r²SCAN (PAW, 480 eV). A barrier joins r²SCAN's Fermi level to the bulk's HSE06 band edges through the electrostatic potential in that middle, with spin–orbit coupling in the valence edge. It and the interface energy are means of the cell's two interfaces. The interface energy is against the bulk semiconductor and the strained contact, whose strain energy is the learned potential's, at the chemical potentials given, which are in the middle of any range that is left free, and against the pure element for any added atoms. That with no reservoir has each cell at the potentials that favour it least, of those that the two crystals allow. A relaxation has settled once its forces are under 0.12 eV/Å and the next step promises under 0.03 eV, or once they are under 0.35 eV/Å and two steps have gained under 0.03 eV.", "check_against_measurements": {"summary": "This method failed its comparison with measurements on such contacts. Against 47 published barriers of cleanly laid contacts on III–V crystals, nearly all pure metals and two on an antimony-covered face, it was 0.30 eV off (root mean square), and 0.19 eV too low on average. The difference between two contacts on one crystal was 0.22 eV off, which is worse than the 0.17 eV of predicting none, though the difference between two semiconductors under one metal did beat that. These compounds, the ordered alloys and interface energies are unchecked. So these values are this method's, and aren't known to be a real contact's.", "properties": {}}, "notes": ["every interface is clean and at 0 K; the search lets the outer 3 to 4 Å of each crystal mix, which for a reactive metal can take up most or all of the contact, as that may be only 11 Å thick", "the search is short and can miss the lowest arrangement, and the barriers have no image lowering or band bending", "the k-mesh is shifted to leave out the zone's centre, so states at a band's very edge aren't sampled; a negative barrier means that the Fermi level lies in the band, and its size is rough", "VASP supplied the band edges' small steps from the k-mesh to the true extrema, and the spin–orbit shift", "the comparison with measurements above has no II–VI crystal; in a separate one, electron barriers on ZnS, ZnTe and CdTe were nearly 0.4 eV too low"], "caution": "Some of these results are doubtful; see the notes after them.", "electron_barrier_eV": 1.3, "hole_barrier_eV": 0.99, "hse06_band_gap_eV": 2.29, "interface_energy_J_per_m2": 1.37, "interface_energy_with_no_reservoir_J_per_m2": 1.79, "values_are": "means over the cells", "cells_without_a_result": 0, "barrier_standard_error_eV": 0.24, "barrier_standard_error_is": "from these cells' scatter", "chemical_potentials_against_the_elements_eV": {"Zn": -0.85, "Se": -0.85, "V": -0.9, "Pt": -0.45}, "cells": [{"contact_face": "(001)", "contact_strains_percent": [5.6, -1.8], "area_angstrom2": 64.2, "formula": "Pt41Se38V24Zn32", "electron_barrier_eV": 0.78, "hole_barrier_eV": 1.51, "interface_energy_J_per_m2": 1.23, "k_mesh": [4, 4, 1], "largest_force_eV_per_angstrom": 0.116, "relaxation_settled": true, "thickest_mixed_layer_angstrom": 0.2, "contact_atoms": 65, "contact_atoms_over_3.6_angstrom_from_the_semiconductors": 44, "structure_from_the_learned_potential": {"lattice_angstrom": [[8.015, 0.0, 0.0], [0.0, 8.015, 0.0], [-2.0, -2.683, 39.834]], "species": ["Pt", "Pt", "Pt", "Pt", "Pt", "Pt", "Pt", "Pt", "Pt", "Pt", "Pt", "Pt", "V", "V", "V", "V", "V", "V", "Se", "Se", "Se", "Se", "Se", "Zn", "Zn", "Zn", "Zn", "Se", "Se", "Se", "Se", "Zn", "Zn", "Zn", "Zn", "Se", "Se", "Se", "Se", "Zn", "Zn", "Zn", "Zn", "Se", "Se", "Se", "Se", "Zn", "Zn", "Zn", "Zn", "Se", "Se", "Se", "Se", "Zn", "Zn", "Zn", "Zn", "Se", "Se", "Se", "Se", "Zn", "Zn", "Zn", "Zn", "Se", "Se", "Se", "Se", "Zn", "Zn", "Zn", "Zn", "Se", "Se", "Se", "Se", "Zn", "Zn", "Zn", "Zn", "Se", "Se", "Se", "Se", "Pt", "Pt", "Pt", "Pt", "Pt", "Se", "V", "V", "V", "V", "V", "V", "Pt", "Pt", "Pt", "Pt", "Pt", "Pt", "Pt", "Pt", "Pt", "Pt", "Pt", "Pt", "V", "V", "V", "V", "V", "V", "Pt", "Pt", "Pt", "Pt", "Pt", "Pt", "Pt", "Pt", "Pt", "Pt", "Pt", "Pt", "V", "V", "V", "V", "V", "V"], "cartesian_positions_angstrom": [[3.933, 2.659, -16.101], [3.933, 5.362, -16.102], [0.075, 5.361, -16.101], [0.073, 2.659, -16.1], [0.029, 8.018, -16.034], [3.98, 8.018, -16.033], [6.008, 4.014, -14.889], [6.012, 1.309, -14.532], [6.013, 6.72, -14.53], [2.003, 6.689, -14.443], [2.003, 1.338, -14.442], [2.004, 4.013, -14.4], [4.096, 5.274, -13.515], [7.925, 5.264, -13.513], [7.923, 2.752, -13.513], [4.098, 2.748, -13.513], [0.012, 8.017, -13.316], [3.997, 8.016, -13.316], [6.008, 4.01, -12.313], [0.061, 6.358, -11.346], [0.058, 1.661, -11.345], [3.95, 1.661, -11.344], [3.951, 6.36, -11.344], [6.014, 6.107, -9.956], [6.011, 1.912, -9.956], [2.003, 1.917, -9.893], [2.005, 6.099, -9.894], [6.013, 4.009, -8.619], [2.005, 4.008, -8.605], [6.012, 8.016, -8.425], [2.005, 8.015, -8.394], [4.02, 4.009, -7.149], [8.005, 4.009, -7.148], [4.021, 0.002, -7.01], [8.004, 0.002, -7.01], [4.009, 5.979, -5.677], [4.008, 2.038, -5.676], [-0.001, 5.979, -5.676], [-0.001, 2.038, -5.676], [6.011, 2.004, -4.25], [6.011, 6.011, -4.25], [2.004, 2.004, -4.25], [2.004, 6.011, -4.25], [6.011, 4.007, -2.834], [6.011, 8.014, -2.834], [2.004, 4.007, -2.834], [2.004, 8.014, -2.834], [0.0, 8.014, -1.417], [0.0, 4.007, -1.417], [4.007, 8.014, -1.417], [4.007, 4.007, -1.417], [0.0, 2.004, 0.0], [0.0, 6.011, 0.0], [4.007, 2.004, 0.0], [4.007, 6.011, 0.0], [2.004, 6.011, 1.417], [2.004, 2.004, 1.417], [6.011, 6.011, 1.417], [6.011, 2.004, 1.417], [2.004, 8.014, 2.834], [2.004, 4.007, 2.834], [6.011, 8.014, 2.834], [6.011, 4.007, 2.834], [4.007, 4.007, 4.25], [4.007, 8.014, 4.25], [0.0, 4.007, 4.25], [0.0, 0.0, 4.25], [4.0, 6.024, 5.674], [4.0, 1.99, 5.674], [0.002, 6.024, 5.675], [0.003, 1.99, 5.674], [6.009, 1.958, 7.069], [6.008, 6.056, 7.069], [2.001, 1.954, 7.09], [2.002, 6.058, 7.09], [6.006, 4.006, 8.419], [2.001, 4.006, 8.442], [6.008, -0.0, 8.583], [2.001, -0.001, 8.613], [7.999, 4.01, 9.784], [4.014, 4.003, 9.789], [4.03, -0.003, 10.038], [7.987, 0.002, 10.04], [7.995, 2.144, 11.349], [4.03, 5.871, 11.351], [7.991, 5.875, 11.352], [4.032, 2.136, 11.356], [2.003, 5.396, 12.859], [2.002, 2.627, 12.858], [6.008, 5.37, 12.874], [6.016, 2.646, 12.873], [6.016, 0.002, 12.952], [2.005, -0.003, 13.102], [4.014, 4.009, 14.262], [-0.002, 4.008, 14.262], [4.057, 1.39, 14.277], [4.057, 6.626, 14.287], [7.967, 6.624, 14.287], [7.968, 1.392, 14.284], [2.003, 2.671, 15.519], [2.004, 5.342, 15.522], [6.012, 2.673, 15.54], [6.012, 5.343, 15.544], [2.002, -0.001, 15.579], [6.01, -0.0, 15.597], [4.001, 4.007, 16.953], [0.008, 4.006, 16.953], [4.001, 6.672, 16.966], [0.007, 6.672, 16.966], [4.0, 1.341, 16.953], [0.007, 1.34, 16.963], [2.006, 5.338, 18.311], [6.013, 5.339, 18.315], [2.006, -0.004, 18.32], [6.013, -0.003, 18.308], [2.006, 2.675, 18.302], [6.013, 2.674, 18.307], [4.009, 4.007, 19.643], [0.001, 4.007, 19.645], [4.009, 6.672, 19.649], [0.002, 6.671, 19.651], [4.009, 1.332, 19.625], [0.002, 1.332, 19.646], [2.009, 5.339, 21.098], [6.008, 5.339, 21.098], [2.009, -0.005, 21.061], [6.008, -0.005, 21.061], [2.009, 2.67, 21.058], [6.008, 2.67, 21.058], [0.003, 6.67, 22.389], [4.011, 6.663, 22.407], [0.003, 1.33, 22.359], [4.01, 1.332, 22.331], [0.003, 4.005, 22.387], [4.011, 4.012, 22.404]]}, "structure_relaxed_in_r2scan": {"lattice_angstrom": [[8.015, 0.0, 0.0], [0.0, 8.015, 0.0], [-2.005, -2.677, 39.797]], "species": ["Pt", "Pt", "Pt", "Pt", "Pt", "Pt", "Pt", "Pt", "Pt", "Pt", "Pt", "Pt", "V", "V", "V", "V", "V", "V", "Se", "Se", "Se", "Se", "Se", "Zn", "Zn", "Zn", "Zn", "Se", "Se", "Se", "Se", "Zn", "Zn", "Zn", "Zn", "Se", "Se", "Se", "Se", "Zn", "Zn", "Zn", "Zn", "Se", "Se", "Se", "Se", "Zn", "Zn", "Zn", "Zn", "Se", "Se", "Se", "Se", "Zn", "Zn", "Zn", "Zn", "Se", "Se", "Se", "Se", "Zn", "Zn", "Zn", "Zn", "Se", "Se", "Se", "Se", "Zn", "Zn", "Zn", "Zn", "Se", "Se", "Se", "Se", "Zn", "Zn", "Zn", "Zn", "Se", "Se", "Se", "Se", "Pt", "Pt", "Pt", "Pt", "Pt", "Se", "V", "V", "V", "V", "V", "V", "Pt", "Pt", "Pt", "Pt", "Pt", "Pt", "Pt", "Pt", "Pt", "Pt", "Pt", "Pt", "V", "V", "V", "V", "V", "V", "Pt", "Pt", "Pt", "Pt", "Pt", "Pt", "Pt", "Pt", "Pt", "Pt", "Pt", "Pt", "V", "V", "V", "V", "V", "V"], "cartesian_positions_angstrom": [[3.927, 2.659, -16.092], [3.928, 5.362, -16.094], [0.081, 5.361, -16.094], [0.081, 2.659, -16.089], [0.036, 8.017, -16.031], [3.973, 8.018, -16.03], [6.012, 4.01, -14.876], [6.012, 1.303, -14.562], [6.011, 6.719, -14.562], [2.003, 6.683, -14.451], [2.003, 1.336, -14.45], [2.005, 4.009, -14.412], [4.098, 5.31, -13.526], [7.924, 5.314, -13.526], [7.924, 2.711, -13.525], [4.099, 2.711, -13.526], [0.032, 8.015, -13.352], [3.977, 8.016, -13.354], [6.01, 4.01, -12.335], [0.053, 6.354, -11.328], [0.052, 1.665, -11.33], [3.955, 1.665, -11.33], [3.956, 6.354, -11.33], [6.011, 6.098, -9.97], [6.01, 1.918, -9.97], [2.004, 1.914, -9.906], [2.005, 6.101, -9.906], [6.011, 4.008, -8.601], [2.004, 4.008, -8.601], [6.012, 8.015, -8.429], [2.005, 8.015, -8.386], [4.017, 4.008, -7.153], [8.006, 4.008, -7.153], [4.024, 0.001, -7.018], [8.0, 0.001, -7.018], [4.008, 5.979, -5.665], [4.008, 2.037, -5.665], [-0.001, 5.979, -5.665], [-0.001, 2.037, -5.665], [6.011, 2.004, -4.25], [6.011, 6.011, -4.25], [2.004, 2.004, -4.25], [2.004, 6.011, -4.25], [6.011, 4.007, -2.834], [6.011, 8.014, -2.834], [2.004, 4.007, -2.834], [2.004, 8.014, -2.834], [0.0, 8.014, -1.417], [0.0, 4.007, -1.417], [4.007, 8.014, -1.417], [4.007, 4.007, -1.417], [0.0, 2.004, 0.0], [0.0, 6.011, 0.0], [4.007, 2.004, 0.0], [4.007, 6.011, 0.0], [2.004, 6.011, 1.417], [2.004, 2.004, 1.417], [6.011, 6.011, 1.417], [6.011, 2.004, 1.417], [2.004, 8.014, 2.834], [2.004, 4.007, 2.834], [6.011, 8.014, 2.834], [6.011, 4.007, 2.834], [4.007, 4.007, 4.25], [4.007, 8.014, 4.25], [0.0, 4.007, 4.25], [0.0, 0.0, 4.25], [4.0, 6.026, 5.669], [4.0, 1.989, 5.67], [0.005, 6.026, 5.669], [0.005, 1.989, 5.669], [6.01, 1.954, 7.074], [6.01, 6.063, 7.074], [2.002, 1.949, 7.105], [2.002, 6.068, 7.104], [6.01, 4.009, 8.399], [2.001, 4.009, 8.43], [6.01, 0.001, 8.576], [2.002, 0.001, 8.622], [7.994, 4.013, 9.787], [4.023, 4.008, 9.784], [4.034, 0.001, 10.076], [7.984, 0.003, 10.077], [7.991, 2.149, 11.337], [4.03, 5.87, 11.336], [7.986, 5.874, 11.343], [4.033, 2.146, 11.336], [2.004, 5.385, 12.896], [2.006, 2.632, 12.891], [6.004, 5.374, 12.914], [6.012, 2.64, 12.91], [6.01, -0.001, 12.98], [2.005, 0.001, 13.084], [4.016, 4.007, 14.25], [-0.009, 4.007, 14.247], [4.061, 1.374, 14.302], [4.061, 6.637, 14.307], [7.958, 6.637, 14.301], [7.96, 1.375, 14.3], [2.001, 2.684, 15.541], [2.003, 5.331, 15.547], [6.014, 2.669, 15.554], [6.013, 5.344, 15.56], [2.001, -0.002, 15.572], [6.014, -0.002, 15.622], [4.01, 4.008, 16.951], [-0.002, 4.008, 16.951], [3.998, 6.671, 16.968], [0.01, 6.671, 16.968], [3.996, 1.343, 16.943], [0.01, 1.342, 16.96], [2.003, 5.348, 18.306], [6.011, 5.337, 18.31], [2.002, -0.002, 18.305], [6.012, -0.0, 18.295], [2.003, 2.666, 18.298], [6.012, 2.676, 18.302], [4.007, 4.012, 19.634], [0.0, 4.01, 19.635], [4.01, 6.67, 19.645], [-0.003, 6.672, 19.645], [4.009, 1.336, 19.608], [-0.003, 1.336, 19.637], [2.007, 5.34, 21.077], [6.006, 5.341, 21.076], [2.01, -0.0, 21.03], [6.003, -0.0, 21.034], [2.011, 2.67, 21.028], [6.003, 2.669, 21.027], [0.0, 6.679, 22.367], [4.006, 6.664, 22.394], [0.0, 1.335, 22.349], [4.007, 1.335, 22.324], [0.001, 4.002, 22.366], [4.006, 4.018, 22.392]]}}, {"contact_face": "(110)", "contact_strains_percent": [1.1, -2.5], "area_angstrom2": 96.3, "formula": "Pt60Se46V30Zn48", "electron_barrier_eV": 1.15, "hole_barrier_eV": 1.14, "interface_energy_J_per_m2": 1.41, "rough_electron_barriers_at_the_semiconductors_upper_and_lower_faces_from_the_field_in_its_middle_eV": [1.1, 1.21], "k_mesh": [4, 2, 1], "largest_force_eV_per_angstrom": 0.099, "relaxation_settled": true, "thickest_mixed_layer_angstrom": 0.0, "contact_atoms": 90, "contact_atoms_over_3.6_angstrom_from_the_semiconductors": 60, "structure_from_the_learned_potential": {"lattice_angstrom": [[-8.015, 0.0, 0.0], [-4.007, -12.022, 0.0], [-0.304, -0.785, 35.651]], "species": ["V", "V", "Pt", "Pt", "V", "Pt", "Pt", "V", "Pt", "Pt", "V", "Pt", "Pt", "Pt", "Pt", "V", "V", "V", "V", "V", "Pt", "Pt", "Pt", "Pt", "Pt", "Pt", "Pt", "Pt", "Pt", "Pt", "Se", "Se", "Se", "Zn", "Zn", "Zn", "Zn", "Zn", "Zn", "Se", "Se", "Se", "Se", "Se", "Se", "Zn", "Zn", "Zn", "Zn", "Zn", "Zn", "Se", "Se", "Se", "Se", "Se", "Se", "Zn", "Zn", "Zn", "Zn", "Zn", "Zn", "Se", "Se", "Se", "Se", "Se", "Se", "Zn", "Zn", "Zn", "Zn", "Zn", "Zn", "Se", "Se", "Se", "Se", "Se", "Se", "Zn", "Zn", "Zn", "Zn", "Zn", "Zn", "Se", "Se", "Se", "Se", "Se", "Se", "Zn", "Zn", "Zn", "Zn", "Zn", "Zn", "Se", "Se", "Se", "Se", "Se", "Se", "Zn", "Zn", "Zn", "Zn", "Zn", "Zn", "Se", "Se", "Se", "Se", "Se", "Se", "Zn", "Zn", "Zn", "Zn", "Zn", "Zn", "Se", "Pt", "Pt", "Pt", "Pt", "Pt", "Pt", "Pt", "Pt", "Pt", "Pt", "V", "V", "V", "V", "V", "Pt", "V", "V", "Pt", "Pt", "V", "V", "Pt", "Pt", "Pt", "V", "Pt", "Pt", "Pt", "Pt", "Pt", "Pt", "Pt", "Pt", "Pt", "V", "V", "V", "V", "V", "Pt", "Pt", "Pt", "Pt", "Pt", "Pt", "Pt", "Pt", "Pt", "Pt", "V", "V", "V", "V", "V", "Pt", "Pt", "Pt", "Pt", "Pt"], "cartesian_positions_angstrom": [[-4.097, -5.27, -14.589], [-4.084, -10.086, -14.594], [-2.735, -7.643, -14.585], [-5.461, -7.722, -14.565], [-4.069, -0.433, -14.536], [-9.454, -5.295, -14.528], [-1.395, -0.484, -14.536], [-8.101, -7.67, -14.527], [-9.448, -10.13, -14.508], [-2.753, -2.801, -14.498], [-8.094, -2.875, -14.503], [-5.446, -2.928, -14.48], [-6.758, -5.267, -14.491], [-6.728, -0.462, -14.486], [-6.745, -10.074, -14.478], [-2.67, -6.175, -12.48], [-6.824, -8.443, -12.461], [-6.846, -3.693, -12.439], [-2.68, -1.22, -12.433], [-10.674, -10.952, -12.396], [-4.096, -8.518, -12.385], [-1.364, -3.668, -12.317], [-9.389, -8.444, -12.327], [-5.429, -6.152, -12.319], [-5.372, -1.179, -12.291], [-5.374, -10.946, -12.284], [-4.107, -3.772, -12.205], [-8.057, -1.34, -12.064], [-8.111, -6.063, -12.071], [-8.061, -10.784, -12.006], [-3.914, -5.586, -10.514], [-3.909, -10.028, -10.517], [-3.925, -1.957, -10.488], [-1.362, -2.091, -9.996], [-9.368, -10.015, -9.952], [-6.571, -10.282, -9.959], [-6.64, -6.032, -9.972], [-6.576, -1.787, -9.952], [-9.422, -6.058, -9.92], [-6.144, -8.092, -8.631], [-6.187, -3.941, -8.602], [-9.924, -8.037, -8.514], [-1.886, -4.013, -8.489], [-1.95, -0.097, -8.433], [-9.985, -11.967, -8.418], [-4.06, -4.011, -7.226], [-4.056, -8.004, -7.223], [-3.965, -0.109, -7.039], [-11.994, -11.914, -7.028], [-7.991, -8.046, -7.027], [-7.999, -3.975, -6.984], [-8.008, -6.021, -5.645], [-8.009, -1.944, -5.64], [-4.025, -6.011, -5.762], [-4.012, -2.095, -5.663], [-8.006, -10.071, -5.658], [-4.013, -9.921, -5.662], [-6.011, -10.018, -4.25], [-6.011, -6.011, -4.25], [-10.018, -10.018, -4.25], [-2.004, -6.011, -4.25], [-2.004, -2.004, -4.25], [-6.011, -2.004, -4.25], [-6.011, -8.014, -2.834], [-6.011, -4.007, -2.834], [-10.018, -8.014, -2.834], [-2.004, -4.007, -2.834], [-2.004, 0.0, -2.834], [-6.011, 0.0, -2.834], [0.0, 0.0, -1.417], [-4.007, -8.014, -1.417], [-4.007, 0.0, -1.417], [-8.014, -8.014, -1.417], [-8.014, -4.007, -1.417], [-4.007, -4.007, -1.417], [-4.007, -10.018, 0.0], [-4.007, -6.011, 0.0], [-8.014, -10.018, 0.0], [-8.014, -6.011, 0.0], [-8.014, -2.004, 0.0], [-4.007, -2.004, 0.0], [-6.011, -2.004, 1.417], [-10.018, -10.018, 1.417], [-2.004, -2.004, 1.417], [-6.011, -10.018, 1.417], [-6.011, -6.011, 1.417], [-2.004, -6.011, 1.417], [-6.011, 0.0, 2.834], [-10.018, -8.014, 2.834], [-2.004, 0.0, 2.834], [-6.011, -8.014, 2.834], [-6.011, -4.007, 2.834], [-2.004, -4.007, 2.834], [-4.007, -4.007, 4.25], [-4.007, 0.0, 4.25], [-8.014, -4.007, 4.25], [0.0, 0.0, 4.25], [-4.007, -8.014, 4.25], [-8.014, -8.014, 4.25], [-4.025, -1.997, 5.716], [-8.037, -10.008, 5.639], [-8.022, -1.998, 5.714], [-3.986, -10.014, 5.659], [-4.02, -6.03, 5.652], [-7.994, -6.02, 5.676], [-6.024, -9.95, 6.998], [-2.014, -6.043, 7.036], [-10.003, -10.014, 7.087], [-5.989, -6.065, 7.102], [-2.013, -1.963, 7.149], [-6.032, -2.0, 7.156], [-2.031, -4.082, 8.451], [-6.057, -11.849, 8.489], [-5.964, -4.083, 8.532], [-9.967, -8.013, 8.516], [-10.032, -11.97, 8.566], [-5.973, -8.065, 8.546], [-7.978, -4.382, 9.877], [-4.006, -11.305, 9.924], [-3.917, -8.339, 9.966], [-8.039, -11.573, 9.977], [-7.998, -8.398, 9.977], [-3.969, -4.057, 10.02], [-8.571, -1.92, 10.436], [-11.206, -9.866, 11.979], [-8.438, -9.941, 11.989], [-3.169, -5.132, 12.179], [-8.478, -5.147, 12.178], [-4.452, -2.694, 12.19], [-7.121, -2.782, 12.206], [-7.197, -7.52, 12.22], [-3.166, -0.343, 12.234], [-4.506, -7.457, 12.249], [-0.44, -0.214, 12.255], [-1.858, -2.771, 12.296], [-9.822, -7.537, 12.289], [-5.728, -0.323, 12.317], [-5.78, -5.152, 12.338], [-5.78, -9.897, 12.353], [-9.802, -10.766, 14.331], [-8.455, -8.363, 14.403], [-8.461, -3.564, 14.423], [-5.82, -3.577, 14.431], [-9.819, -6.011, 14.423], [-4.444, -1.135, 14.434], [-4.435, -10.741, 14.422], [-3.061, -8.357, 14.417], [-1.785, -1.224, 14.425], [-7.085, -10.728, 14.424], [-4.448, -5.938, 14.458], [-5.805, -8.402, 14.456], [-7.064, -1.097, 14.451], [-7.084, -5.92, 14.461], [-3.093, -3.547, 14.49], [-5.735, -6.757, 16.678], [-1.724, -4.365, 16.678], [-5.728, -1.945, 16.685], [-5.721, -11.579, 16.646], [-9.732, -9.176, 16.655], [-3.11, -1.976, 16.634], [-11.114, -11.588, 16.61], [-7.111, -9.197, 16.65], [-3.115, -6.783, 16.631], [-7.109, -4.38, 16.66], [-4.473, -4.423, 16.697], [-8.459, -2.038, 16.671], [-8.466, -11.633, 16.658], [-4.452, -9.241, 16.675], [-8.472, -6.838, 16.666], [-4.362, -7.591, 18.862], [-8.368, -5.195, 18.893], [-4.361, -2.777, 18.906], [-0.33, -0.398, 18.871], [-8.366, -10.01, 18.898], [-1.694, -2.849, 18.938], [-5.702, -0.435, 18.936], [-5.715, -10.067, 18.909], [-9.713, -7.647, 18.9], [-5.72, -5.24, 18.938], [-3.085, -5.256, 18.897], [-7.087, -2.87, 18.906], [-3.069, -0.452, 18.88], [-11.09, -10.087, 18.871], [-7.103, -7.672, 18.879]]}, "structure_relaxed_in_r2scan": {"lattice_angstrom": [[-8.015, 0.0, 0.0], [-4.007, -12.022, 0.0], [-0.382, -0.798, 35.637]], "species": ["V", "V", "Pt", "Pt", "V", "Pt", "Pt", "V", "Pt", "Pt", "V", "Pt", "Pt", "Pt", "Pt", "V", "V", "V", "V", "V", "Pt", "Pt", "Pt", "Pt", "Pt", "Pt", "Pt", "Pt", "Pt", "Pt", "Se", "Se", "Se", "Zn", "Zn", "Zn", "Zn", "Zn", "Zn", "Se", "Se", "Se", "Se", "Se", "Se", "Zn", "Zn", "Zn", "Zn", "Zn", "Zn", "Se", "Se", "Se", "Se", "Se", "Se", "Zn", "Zn", "Zn", "Zn", "Zn", "Zn", "Se", "Se", "Se", "Se", "Se", "Se", "Zn", "Zn", "Zn", "Zn", "Zn", "Zn", "Se", "Se", "Se", "Se", "Se", "Se", "Zn", "Zn", "Zn", "Zn", "Zn", "Zn", "Se", "Se", "Se", "Se", "Se", "Se", "Zn", "Zn", "Zn", "Zn", "Zn", "Zn", "Se", "Se", "Se", "Se", "Se", "Se", "Zn", "Zn", "Zn", "Zn", "Zn", "Zn", "Se", "Se", "Se", "Se", "Se", "Se", "Zn", "Zn", "Zn", "Zn", "Zn", "Zn", "Se", "Pt", "Pt", "Pt", "Pt", "Pt", "Pt", "Pt", "Pt", "Pt", "Pt", "V", "V", "V", "V", "V", "Pt", "V", "V", "Pt", "Pt", "V", "V", "Pt", "Pt", "Pt", "V", "Pt", "Pt", "Pt", "Pt", "Pt", "Pt", "Pt", "Pt", "Pt", "V", "V", "V", "V", "V", "Pt", "Pt", "Pt", "Pt", "Pt", "Pt", "Pt", "Pt", "Pt", "Pt", "V", "V", "V", "V", "V", "Pt", "Pt", "Pt", "Pt", "Pt"], "cartesian_positions_angstrom": [[-4.106, -5.265, -14.588], [-4.089, -10.095, -14.575], [-2.706, -7.642, -14.591], [-5.436, -7.732, -14.596], [-4.056, -0.422, -14.538], [-9.44, -5.302, -14.547], [-1.381, -0.503, -14.559], [-8.067, -7.68, -14.482], [-9.445, -10.129, -14.519], [-2.729, -2.815, -14.507], [-8.08, -2.889, -14.455], [-5.442, -2.93, -14.516], [-6.745, -5.266, -14.509], [-6.714, -0.454, -14.496], [-6.736, -10.07, -14.489], [-2.684, -6.162, -12.503], [-6.831, -8.425, -12.453], [-6.847, -3.69, -12.428], [-2.698, -1.232, -12.474], [-10.689, -10.954, -12.406], [-4.094, -8.53, -12.418], [-1.373, -3.684, -12.307], [-9.403, -8.42, -12.332], [-5.436, -6.159, -12.355], [-5.363, -1.147, -12.328], [-5.384, -10.989, -12.322], [-4.106, -3.767, -12.258], [-8.039, -1.352, -12.044], [-8.113, -6.034, -12.072], [-8.069, -10.726, -12.004], [-3.933, -5.594, -10.529], [-3.932, -10.033, -10.537], [-3.928, -1.94, -10.517], [-1.369, -2.096, -10.014], [-9.387, -10.014, -9.952], [-6.572, -10.327, -9.972], [-6.638, -6.043, -9.984], [-6.565, -1.762, -9.96], [-9.432, -6.063, -9.933], [-6.151, -8.098, -8.621], [-6.193, -3.941, -8.593], [-9.928, -8.034, -8.502], [-1.897, -4.011, -8.488], [-1.939, -0.112, -8.412], [-9.977, -11.962, -8.392], [-4.066, -4.014, -7.231], [-4.063, -7.995, -7.227], [-3.955, -0.114, -7.021], [-11.987, -11.913, -7.007], [-7.993, -8.047, -7.018], [-8.006, -3.973, -6.98], [-8.009, -6.019, -5.64], [-8.009, -1.948, -5.629], [-4.026, -6.007, -5.753], [-4.013, -2.103, -5.654], [-8.006, -10.071, -5.647], [-4.012, -9.916, -5.656], [-6.011, -10.018, -4.25], [-6.011, -6.011, -4.25], [-10.018, -10.018, -4.25], [-2.004, -6.011, -4.25], [-2.004, -2.004, -4.25], [-6.011, -2.004, -4.25], [-6.011, -8.014, -2.834], [-6.011, -4.007, -2.834], [-10.018, -8.014, -2.834], [-2.004, -4.007, -2.834], [-2.004, 0.0, -2.834], [-6.011, 0.0, -2.834], [0.0, 0.0, -1.417], [-4.007, -8.014, -1.417], [-4.007, 0.0, -1.417], [-8.014, -8.014, -1.417], [-8.014, -4.007, -1.417], [-4.007, -4.007, -1.417], [-4.007, -10.018, 0.0], [-4.007, -6.011, 0.0], [-8.014, -10.018, 0.0], [-8.014, -6.011, 0.0], [-8.014, -2.004, 0.0], [-4.007, -2.004, 0.0], [-6.011, -2.004, 1.417], [-10.018, -10.018, 1.417], [-2.004, -2.004, 1.417], [-6.011, -10.018, 1.417], [-6.011, -6.011, 1.417], [-2.004, -6.011, 1.417], [-6.011, 0.0, 2.834], [-10.018, -8.014, 2.834], [-2.004, 0.0, 2.834], [-6.011, -8.014, 2.834], [-6.011, -4.007, 2.834], [-2.004, -4.007, 2.834], [-4.007, -4.007, 4.25], [-4.007, 0.0, 4.25], [-8.014, -4.007, 4.25], [0.0, 0.0, 4.25], [-4.007, -8.014, 4.25], [-8.014, -8.014, 4.25], [-4.028, -1.998, 5.709], [-8.031, -10.006, 5.631], [-8.021, -1.999, 5.709], [-3.983, -10.011, 5.653], [-4.024, -6.03, 5.645], [-7.992, -6.02, 5.669], [-6.022, -9.944, 6.996], [-2.018, -6.05, 7.022], [-9.998, -10.01, 7.08], [-5.99, -6.067, 7.104], [-2.016, -1.957, 7.139], [-6.033, -2.012, 7.162], [-2.051, -4.085, 8.44], [-6.044, -11.853, 8.483], [-5.981, -4.096, 8.555], [-9.959, -8.009, 8.517], [-10.02, -11.966, 8.557], [-5.976, -8.059, 8.557], [-8.029, -4.435, 9.89], [-3.985, -11.31, 9.944], [-3.915, -8.317, 9.966], [-8.029, -11.59, 9.975], [-7.998, -8.377, 10.009], [-3.971, -4.07, 10.024], [-8.505, -1.932, 10.424], [-11.171, -9.851, 11.955], [-8.42, -9.956, 12.0], [-3.122, -5.122, 12.162], [-8.445, -5.168, 12.204], [-4.421, -2.69, 12.196], [-7.095, -2.784, 12.232], [-7.166, -7.526, 12.234], [-3.129, -0.339, 12.209], [-4.471, -7.452, 12.254], [-0.413, -0.214, 12.285], [-1.838, -2.721, 12.274], [-9.805, -7.532, 12.299], [-5.713, -0.33, 12.338], [-5.746, -5.144, 12.356], [-5.743, -9.913, 12.352], [-9.792, -10.764, 14.32], [-8.44, -8.379, 14.398], [-8.431, -3.587, 14.429], [-5.797, -3.578, 14.425], [-9.802, -6.008, 14.406], [-4.423, -1.143, 14.394], [-4.419, -10.726, 14.37], [-3.055, -8.361, 14.42], [-1.767, -1.225, 14.406], [-7.074, -10.726, 14.419], [-4.429, -5.939, 14.411], [-5.795, -8.39, 14.436], [-7.043, -1.102, 14.477], [-7.067, -5.923, 14.468], [-3.057, -3.553, 14.47], [-5.737, -6.775, 16.676], [-1.727, -4.387, 16.669], [-5.738, -1.963, 16.687], [-5.736, -11.592, 16.632], [-9.752, -9.188, 16.647], [-3.123, -1.991, 16.627], [-11.128, -11.608, 16.615], [-7.13, -9.218, 16.638], [-3.117, -6.809, 16.631], [-7.105, -4.402, 16.677], [-4.457, -4.43, 16.668], [-8.469, -2.041, 16.651], [-8.472, -11.637, 16.634], [-4.462, -9.241, 16.643], [-8.473, -6.842, 16.64], [-4.407, -7.609, 18.869], [-8.42, -5.203, 18.894], [-4.4, -2.795, 18.908], [-0.389, -0.404, 18.867], [-8.429, -10.017, 18.899], [-1.749, -2.849, 18.887], [-5.743, -0.443, 18.936], [-5.776, -10.064, 18.866], [-9.762, -7.649, 18.874], [-5.762, -5.239, 18.912], [-3.128, -5.262, 18.883], [-7.136, -2.864, 18.89], [-3.114, -0.45, 18.861], [-11.147, -10.089, 18.851], [-7.15, -7.672, 18.862]]}}, {"contact_face": "(010)", "contact_strains_percent": [4.1, 1.6], "area_angstrom2": 48.2, "formula": "Pt28Se26V14Zn23", "electron_barrier_eV": 1.94, "hole_barrier_eV": 0.35, "interface_energy_J_per_m2": 1.37, "rough_electron_barriers_at_the_semiconductors_upper_and_lower_faces_from_the_field_in_its_middle_eV": [1.87, 2.0], "k_mesh": [6, 4, 1], "largest_force_eV_per_angstrom": 0.039, "relaxation_settled": true, "thickest_mixed_layer_angstrom": 0.0, "contact_atoms": 42, "contact_atoms_over_3.6_angstrom_from_the_semiconductors": 23, "structure_from_the_learned_potential": {"lattice_angstrom": [[4.007, 4.007, 0.0], [-8.015, 4.007, 0.0], [0.007, -0.009, 36.32]], "species": ["V", "Pt", "Pt", "Pt", "Pt", "V", "V", "V", "Pt", "Pt", "Pt", "Pt", "Se", "Se", "Se", "Zn", "Zn", "Se", "Se", "Se", "Zn", "Zn", "Zn", "Se", "Se", "Se", "Zn", "Zn", "Zn", "Se", "Se", "Se", "Zn", "Zn", "Zn", "Se", "Se", "Se", "Zn", "Zn", "Zn", "Se", "Se", "Se", "Zn", "Zn", "Zn", "Se", "Se", "Se", "Zn", "Zn", "Zn", "Se", "Se", "Se", "Zn", "Zn", "Zn", "Se", "Se", "Pt", "Pt", "Pt", "Pt", "V", "V", "V", "Pt", "Pt", "V", "Pt", "Pt", "V", "V", "Pt", "Pt", "Pt", "Pt", "V", "V", "Pt", "Pt", "Pt", "Pt", "V", "V", "Pt", "Pt", "Pt", "Pt"], "cartesian_positions_angstrom": [[-6.007, 4.012, -14.53], [0.018, 2.008, -14.526], [-1.942, 3.952, -14.522], [-0.011, 6.021, -14.522], [1.944, 4.078, -14.512], [-4.003, 6.016, -14.483], [-1.99, 2.018, -12.811], [-0.008, 4.002, -12.797], [-5.99, 6.007, -12.632], [-2.017, 6.016, -12.632], [0.015, 0.024, -12.613], [-4.012, 3.993, -12.61], [0.273, 5.766, -11.098], [-0.254, 2.251, -11.091], [-4.007, 6.018, -11.063], [-5.999, 3.995, -10.805], [-2.003, 2.008, -9.039], [-1.984, 4.246, -8.52], [1.982, 3.777, -8.518], [-6.009, 4.02, -8.48], [-3.969, 4.044, -7.136], [-4.042, 7.974, -7.14], [-0.002, 4.007, -7.066], [-4.008, 6.01, -5.643], [-0.006, 1.974, -5.661], [0.005, 6.038, -5.66], [-2.004, 2.004, -4.25], [-2.004, 6.011, -4.25], [2.004, 2.004, -4.25], [-2.004, 4.007, -2.834], [-6.011, 4.007, -2.834], [2.004, 4.007, -2.834], [0.0, 0.0, -1.417], [0.0, 4.007, -1.417], [-4.007, 4.007, -1.417], [0.0, 2.004, 0.0], [0.0, 6.011, 0.0], [-4.007, 6.011, 0.0], [-2.004, 6.011, 1.417], [2.004, 2.004, 1.417], [-2.004, 2.004, 1.417], [-6.011, 4.007, 2.834], [2.004, 4.007, 2.834], [-2.004, 4.007, 2.834], [0.0, 4.007, 4.25], [-4.007, 4.007, 4.25], [-8.014, 4.007, 4.25], [-0.012, 6.003, 5.669], [-4.009, 6.01, 5.645], [0.007, 2.011, 5.668], [-2.006, 2.002, 7.101], [-2.026, 5.98, 7.112], [2.022, 2.033, 7.112], [-6.013, 4.006, 8.474], [2.239, 3.992, 8.531], [-2.246, 4.02, 8.534], [-0.004, 4.001, 9.091], [-6.011, 4.009, 10.818], [-4.002, 6.008, 10.936], [0.218, 5.795, 11.04], [-0.221, 2.233, 11.059], [1.986, 2.008, 12.527], [-1.978, 6.01, 12.526], [-4.007, 8.008, 12.562], [-4.002, 4.015, 12.561], [-2.014, 1.98, 12.724], [0.027, 4.022, 12.731], [-3.996, 6.008, 14.338], [-1.94, 3.956, 14.416], [1.958, 4.055, 14.437], [-6.004, 4.004, 14.419], [-0.015, 2.023, 14.497], [0.026, 5.995, 14.501], [0.004, 4.002, 16.287], [-1.994, 2.004, 16.287], [-2.062, 6.059, 16.28], [-4.049, 4.072, 16.283], [-3.945, 7.949, 16.287], [-5.938, 5.958, 16.284], [-3.997, 6.007, 18.113], [-6.0, 4.001, 18.112], [1.959, 4.061, 18.116], [-0.038, 2.049, 18.12], [0.052, 5.968, 18.12], [-1.944, 3.957, 18.119], [0.012, 4.003, 19.943], [-1.995, 1.996, 19.944], [-2.058, 6.061, 19.953], [-4.048, 4.067, 19.958], [-3.952, 7.955, 19.956], [-5.939, 5.963, 19.952]]}, "structure_relaxed_in_r2scan": {"lattice_angstrom": [[4.007, 4.007, 0.0], [-8.015, 4.007, 0.0], [0.003, -0.006, 36.303]], "species": ["V", "Pt", "Pt", "Pt", "Pt", "V", "V", "V", "Pt", "Pt", "Pt", "Pt", "Se", "Se", "Se", "Zn", "Zn", "Se", "Se", "Se", "Zn", "Zn", "Zn", "Se", "Se", "Se", "Zn", "Zn", "Zn", "Se", "Se", "Se", "Zn", "Zn", "Zn", "Se", "Se", "Se", "Zn", "Zn", "Zn", "Se", "Se", "Se", "Zn", "Zn", "Zn", "Se", "Se", "Se", "Zn", "Zn", "Zn", "Se", "Se", "Se", "Zn", "Zn", "Zn", "Se", "Se", "Pt", "Pt", "Pt", "Pt", "V", "V", "V", "Pt", "Pt", "V", "Pt", "Pt", "V", "V", "Pt", "Pt", "Pt", "Pt", "V", "V", "Pt", "Pt", "Pt", "Pt", "V", "V", "Pt", "Pt", "Pt", "Pt"], "cartesian_positions_angstrom": [[-6.007, 4.011, -14.501], [-0.012, 2.026, -14.532], [-1.934, 3.943, -14.518], [0.019, 5.996, -14.53], [1.94, 4.079, -14.515], [-4.004, 6.014, -14.469], [-1.995, 2.013, -12.781], [-0.002, 4.006, -12.773], [-6.014, 6.015, -12.639], [-1.994, 6.012, -12.639], [0.007, 0.036, -12.619], [-4.006, 3.979, -12.619], [0.259, 5.766, -11.069], [-0.25, 2.253, -11.064], [-4.005, 6.015, -11.098], [-6.006, 4.01, -10.837], [-2.005, 2.005, -8.906], [-1.984, 4.259, -8.511], [1.984, 3.759, -8.511], [-6.01, 4.01, -8.512], [-3.975, 4.043, -7.121], [-4.039, 7.98, -7.122], [0.0, 4.008, -7.047], [-4.007, 6.012, -5.653], [-0.005, 1.975, -5.668], [0.006, 6.04, -5.668], [-2.004, 2.004, -4.25], [-2.004, 6.011, -4.25], [2.004, 2.004, -4.25], [-2.004, 4.007, -2.834], [-6.011, 4.007, -2.834], [2.004, 4.007, -2.834], [0.0, 0.0, -1.417], [0.0, 4.007, -1.417], [-4.007, 4.007, -1.417], [0.0, 2.004, 0.0], [0.0, 6.011, 0.0], [-4.007, 6.011, 0.0], [-2.004, 6.011, 1.417], [2.004, 2.004, 1.417], [-2.004, 2.004, 1.417], [-6.011, 4.007, 2.834], [2.004, 4.007, 2.834], [-2.004, 4.007, 2.834], [0.0, 4.007, 4.25], [-4.007, 4.007, 4.25], [-8.014, 4.007, 4.25], [-0.01, 6.003, 5.673], [-4.007, 6.011, 5.65], [0.01, 2.012, 5.674], [-2.004, 2.003, 7.083], [-2.021, 5.986, 7.097], [2.023, 2.026, 7.097], [-6.014, 4.006, 8.504], [2.26, 3.989, 8.523], [-2.259, 4.026, 8.526], [0.0, 4.005, 8.955], [-6.002, 4.005, 10.844], [-3.999, 6.008, 10.972], [0.232, 5.787, 11.026], [-0.219, 2.222, 11.023], [1.978, 2.007, 12.558], [-1.965, 6.004, 12.562], [-4.007, 8.028, 12.585], [-3.994, 3.989, 12.586], [-1.995, 2.003, 12.719], [0.005, 4.003, 12.723], [-4.001, 6.009, 14.319], [-1.942, 3.957, 14.423], [1.956, 4.052, 14.42], [-6.005, 4.006, 14.421], [-0.034, 2.039, 14.512], [0.049, 5.97, 14.512], [0.007, 4.005, 16.302], [-1.997, 2.001, 16.304], [-2.058, 6.058, 16.27], [-4.053, 4.067, 16.269], [-3.949, 7.95, 16.269], [-5.943, 5.96, 16.271], [-4.0, 6.008, 18.111], [-6.004, 4.005, 18.112], [1.964, 4.049, 18.116], [-0.032, 2.039, 18.117], [0.045, 5.971, 18.116], [-1.951, 3.961, 18.116], [0.007, 4.006, 19.923], [-1.998, 2.001, 19.923], [-2.057, 6.06, 19.958], [-4.052, 4.062, 19.959], [-3.949, 7.954, 19.959], [-5.943, 5.958, 19.958]]}}, {"contact_face": "(013)", "contact_strains_percent": [4.1, 0.3], "area_angstrom2": 80.3, "formula": "Pt48Se41V24Zn40", "electron_barrier_eV": 1.33, "hole_barrier_eV": 0.96, "interface_energy_J_per_m2": 1.46, "k_mesh": [6, 2, 1], "largest_force_eV_per_angstrom": 0.084, "relaxation_settled": true, "thickest_mixed_layer_angstrom": 0.0, "contact_atoms": 72, "contact_atoms_over_3.6_angstrom_from_the_semiconductors": 48, "structure_from_the_learned_potential": {"lattice_angstrom": [[4.007, 4.007, 0.0], [-12.022, 8.015, 0.0], [3.284, -3.297, 36.243]], "species": ["Pt", "Pt", "Pt", "Pt", "Pt", "Pt", "V", "V", "Pt", "Pt", "V", "V", "V", "V", "V", "V", "Pt", "Pt", "Pt", "Pt", "Pt", "Pt", "Pt", "Pt", "Se", "Se", "Se", "Zn", "Zn", "Zn", "Zn", "Zn", "Se", "Se", "Se", "Se", "Se", "Zn", "Zn", "Zn", "Zn", "Zn", "Se", "Se", "Se", "Se", "Se", "Zn", "Zn", "Zn", "Zn", "Zn", "Se", "Se", "Se", "Se", "Se", "Zn", "Zn", "Zn", "Zn", "Zn", "Se", "Se", "Se", "Se", "Se", "Zn", "Zn", "Zn", "Zn", "Zn", "Se", "Se", "Se", "Se", "Se", "Zn", "Zn", "Zn", "Zn", "Zn", "Se", "Se", "Se", "Se", "Se", "Zn", "Zn", "Zn", "Zn", "Zn", "Se", "Se", "Se", "Se", "Se", "Zn", "Zn", "Zn", "Zn", "Zn", "Se", "Se", "Se", "Pt", "Pt", "Pt", "Pt", "Pt", "Pt", "Pt", "Pt", "V", "V", "V", "V", "V", "V", "V", "Pt", "Pt", "Pt", "V", "Pt", "Pt", "Pt", "Pt", "Pt", "Pt", "Pt", "Pt", "Pt", "V", "V", "V", "V", "Pt", "Pt", "Pt", "Pt", "Pt", "Pt", "Pt", "Pt", "V", "V", "V", "V", "Pt", "Pt", "Pt", "Pt"], "cartesian_positions_angstrom": [[-0.187, 2.207, -14.825], [1.762, 4.284, -14.821], [-6.235, 6.201, -14.786], [-4.191, 8.256, -14.785], [-7.512, 11.502, -14.832], [-9.489, 9.556, -14.819], [-6.841, 8.837, -14.778], [-8.858, 6.884, -14.789], [-1.412, 7.445, -14.8], [-3.5, 5.531, -14.773], [-2.827, 2.895, -14.753], [-0.854, 4.855, -14.74], [-10.995, 8.984, -12.793], [-5.124, 4.967, -12.75], [2.997, 3.103, -12.771], [-2.958, 7.162, -12.747], [-6.34, 10.445, -12.621], [-8.395, 8.399, -12.62], [-2.399, 4.44, -12.541], [-5.632, 7.637, -12.504], [0.436, 3.693, -12.516], [-1.66, 1.638, -12.507], [-0.43, 6.453, -12.406], [-7.617, 5.641, -12.311], [-3.956, 5.973, -10.873], [0.135, 1.952, -10.815], [-8.156, 10.138, -10.793], [-5.368, 9.369, -10.463], [-2.764, 2.672, -10.456], [-6.482, 5.981, -10.072], [-1.464, 6.06, -10.08], [-9.998, 10.02, -9.046], [-6.027, 7.948, -8.586], [-1.981, 4.079, -8.596], [-6.007, 4.01, -8.565], [-10.003, 7.78, -8.44], [1.983, 4.247, -8.433], [-4.004, 7.944, -7.148], [-3.998, 4.083, -7.15], [-8.026, 8.0, -7.062], [0.012, 4.017, -7.056], [-8.018, 12.022, -7.051], [0.002, 2.018, -5.646], [-8.0, 5.955, -5.692], [-8.017, 10.0, -5.649], [-0.016, 6.069, -5.694], [-4.007, 6.012, -5.662], [-6.011, 10.018, -4.25], [-2.004, 6.011, -4.25], [-6.011, 6.011, -4.25], [2.004, 2.004, -4.25], [-2.004, 2.004, -4.25], [-10.018, 8.014, -2.834], [-2.004, 8.014, -2.834], [-6.011, 8.014, -2.834], [2.004, 4.007, -2.834], [-2.004, 4.007, -2.834], [-4.007, 8.014, -1.417], [0.0, 4.007, -1.417], [-4.007, 4.007, -1.417], [-8.014, 8.014, -1.417], [0.0, 0.0, -1.417], [-8.014, 6.011, 0.0], [0.0, 6.011, 0.0], [-4.007, 6.011, 0.0], [-8.014, 10.018, 0.0], [0.0, 2.004, 0.0], [-2.004, 6.011, 1.417], [2.004, 2.004, 1.417], [-2.004, 2.004, 1.417], [-6.011, 6.011, 1.417], [-6.011, 10.018, 1.417], [-2.004, 8.014, 2.834], [2.004, 4.007, 2.834], [-2.004, 4.007, 2.834], [-6.011, 8.014, 2.834], [-10.018, 8.014, 2.834], [0.0, 4.007, 4.25], [-8.014, 8.014, 4.25], [0.0, 0.0, 4.25], [-4.007, 4.007, 4.25], [-4.007, 8.014, 4.25], [0.056, 5.994, 5.695], [-8.074, 10.032, 5.692], [-0.003, 2.004, 5.662], [-3.991, 6.012, 5.646], [-8.031, 6.008, 5.649], [-6.007, 6.006, 7.048], [-1.993, 6.012, 7.06], [-6.027, 10.003, 7.056], [1.929, 2.006, 7.145], [-1.93, 2.012, 7.153], [-5.776, 3.983, 8.434], [-6.25, 8.027, 8.436], [1.999, 4.009, 8.564], [-10.093, 7.996, 8.58], [-1.946, 4.024, 8.605], [-4.011, 8.041, 9.049], [0.042, 4.538, 10.08], [-8.049, 11.536, 10.07], [-3.399, 3.263, 10.451], [-8.688, 8.672, 10.466], [-7.916, 5.872, 10.796], [-4.062, 6.153, 10.818], [-0.043, 2.036, 10.875], [-8.413, 10.428, 12.318], [0.415, 5.592, 12.398], [-4.429, 4.372, 12.506], [-10.428, 8.419, 12.492], [-2.318, 6.416, 12.531], [-1.598, 3.612, 12.538], [-7.59, 7.689, 12.599], [-5.664, 9.678, 12.632], [1.119, 3.073, 12.752], [-7.028, 4.912, 12.776], [-1.072, 0.894, 12.756], [-4.999, 7.119, 12.788], [-1.175, 5.162, 14.741], [-3.144, 3.198, 14.752], [-7.172, 9.179, 14.783], [-0.511, 2.526, 14.778], [1.406, 4.616, 14.804], [-6.546, 6.522, 14.806], [-9.208, 7.208, 14.774], [-9.803, 9.852, 14.783], [-7.847, 11.814, 14.787], [-4.512, 8.575, 14.843], [-1.754, 7.789, 14.826], [-3.827, 5.846, 14.827], [-0.644, 6.669, 16.967], [-6.679, 10.71, 16.95], [-2.655, 4.675, 16.933], [-8.695, 8.7, 16.954], [0.704, 1.306, 16.995], [-5.298, 5.305, 17.0], [2.71, 3.308, 17.012], [-3.288, 7.322, 17.007], [-7.979, 6.002, 17.12], [-1.951, 1.98, 17.093], [-5.988, 7.999, 17.089], [0.041, 3.967, 17.094], [-6.76, 4.774, 19.156], [-0.764, 0.79, 19.154], [-4.761, 6.775, 19.124], [1.227, 2.779, 19.154], [-1.43, 3.441, 19.249], [-7.438, 7.467, 19.244], [0.57, 5.443, 19.231], [-5.444, 9.461, 19.232], [-10.086, 8.101, 19.31], [-4.052, 4.073, 19.291], [-8.09, 10.113, 19.278], [-2.058, 6.069, 19.29]]}, "structure_relaxed_in_r2scan": {"lattice_angstrom": [[4.007, 4.007, 0.0], [-12.022, 8.015, 0.0], [3.267, -3.273, 36.216]], "species": ["Pt", "Pt", "Pt", "Pt", "Pt", "Pt", "V", "V", "Pt", "Pt", "V", "V", "V", "V", "V", "V", "Pt", "Pt", "Pt", "Pt", "Pt", "Pt", "Pt", "Pt", "Se", "Se", "Se", "Zn", "Zn", "Zn", "Zn", "Zn", "Se", "Se", "Se", "Se", "Se", "Zn", "Zn", "Zn", "Zn", "Zn", "Se", "Se", "Se", "Se", "Se", "Zn", "Zn", "Zn", "Zn", "Zn", "Se", "Se", "Se", "Se", "Se", "Zn", "Zn", "Zn", "Zn", "Zn", "Se", "Se", "Se", "Se", "Se", "Zn", "Zn", "Zn", "Zn", "Zn", "Se", "Se", "Se", "Se", "Se", "Zn", "Zn", "Zn", "Zn", "Zn", "Se", "Se", "Se", "Se", "Se", "Zn", "Zn", "Zn", "Zn", "Zn", "Se", "Se", "Se", "Se", "Se", "Zn", "Zn", "Zn", "Zn", "Zn", "Se", "Se", "Se", "Pt", "Pt", "Pt", "Pt", "Pt", "Pt", "Pt", "Pt", "V", "V", "V", "V", "V", "V", "V", "Pt", "Pt", "Pt", "V", "Pt", "Pt", "Pt", "Pt", "Pt", "Pt", "Pt", "Pt", "Pt", "V", "V", "V", "V", "Pt", "Pt", "Pt", "Pt", "Pt", "Pt", "Pt", "Pt", "V", "V", "V", "V", "Pt", "Pt", "Pt", "Pt"], "cartesian_positions_angstrom": [[-0.153, 2.177, -14.804], [1.806, 4.232, -14.83], [-6.231, 6.16, -14.762], [-4.167, 8.23, -14.772], [-7.509, 11.472, -14.821], [-9.477, 9.521, -14.833], [-6.81, 8.803, -14.767], [-8.855, 6.853, -14.81], [-1.406, 7.422, -14.764], [-3.483, 5.495, -14.804], [-2.794, 2.842, -14.724], [-0.82, 4.81, -14.717], [-10.95, 8.975, -12.789], [-5.065, 4.967, -12.746], [2.968, 3.021, -12.755], [-2.964, 7.076, -12.749], [-6.328, 10.422, -12.647], [-8.399, 8.368, -12.658], [-2.388, 4.392, -12.566], [-5.615, 7.619, -12.518], [0.466, 3.655, -12.519], [-1.636, 1.58, -12.531], [-0.421, 6.429, -12.409], [-7.581, 5.584, -12.315], [-4.005, 6.018, -10.823], [0.127, 1.932, -10.806], [-8.1, 10.052, -10.79], [-5.353, 9.333, -10.477], [-2.754, 2.648, -10.475], [-6.507, 5.968, -10.061], [-1.483, 6.039, -10.106], [-9.972, 10.028, -9.016], [-6.025, 7.942, -8.562], [-1.987, 4.062, -8.601], [-6.008, 3.994, -8.563], [-10.002, 7.778, -8.429], [1.984, 4.26, -8.429], [-3.991, 7.933, -7.135], [-4.007, 4.083, -7.149], [-8.031, 8.003, -7.041], [0.012, 4.02, -7.052], [-8.017, 12.032, -7.044], [0.002, 2.023, -5.645], [-8.0, 5.956, -5.687], [-8.017, 10.009, -5.647], [-0.015, 6.064, -5.69], [-4.006, 6.004, -5.653], [-6.011, 10.018, -4.25], [-2.004, 6.011, -4.25], [-6.011, 6.011, -4.25], [2.004, 2.004, -4.25], [-2.004, 2.004, -4.25], [-10.018, 8.014, -2.834], [-2.004, 8.014, -2.834], [-6.011, 8.014, -2.834], [2.004, 4.007, -2.834], [-2.004, 4.007, -2.834], [-4.007, 8.014, -1.417], [0.0, 4.007, -1.417], [-4.007, 4.007, -1.417], [-8.014, 8.014, -1.417], [0.0, 0.0, -1.417], [-8.014, 6.011, 0.0], [0.0, 6.011, 0.0], [-4.007, 6.011, 0.0], [-8.014, 10.018, 0.0], [0.0, 2.004, 0.0], [-2.004, 6.011, 1.417], [2.004, 2.004, 1.417], [-2.004, 2.004, 1.417], [-6.011, 6.011, 1.417], [-6.011, 10.018, 1.417], [-2.004, 8.014, 2.834], [2.004, 4.007, 2.834], [-2.004, 4.007, 2.834], [-6.011, 8.014, 2.834], [-10.018, 8.014, 2.834], [0.0, 4.007, 4.25], [-8.014, 8.014, 4.25], [0.0, 0.0, 4.25], [-4.007, 4.007, 4.25], [-4.007, 8.014, 4.25], [0.053, 5.996, 5.69], [-8.067, 10.033, 5.687], [-0.008, 2.006, 5.653], [-3.985, 6.013, 5.645], [-8.021, 6.008, 5.648], [-5.996, 6.009, 7.045], [-1.989, 6.02, 7.055], [-6.021, 9.999, 7.04], [1.922, 2.023, 7.132], [-1.93, 2.008, 7.149], [-5.753, 3.987, 8.434], [-6.245, 8.028, 8.429], [1.989, 4.013, 8.56], [-10.092, 8.002, 8.556], [-1.951, 4.025, 8.607], [-3.993, 8.067, 9.018], [0.031, 4.527, 10.108], [-8.057, 11.526, 10.054], [-3.402, 3.27, 10.463], [-8.718, 8.686, 10.478], [-7.999, 5.932, 10.79], [-4.087, 6.151, 10.806], [0.009, 2.004, 10.819], [-8.458, 10.468, 12.312], [0.401, 5.607, 12.404], [-4.45, 4.391, 12.531], [-10.436, 8.43, 12.512], [-2.37, 6.49, 12.521], [-1.643, 3.642, 12.565], [-7.63, 7.707, 12.642], [-5.682, 9.65, 12.66], [1.044, 3.067, 12.745], [-7.013, 4.991, 12.758], [-1.065, 0.963, 12.742], [-5.073, 7.092, 12.785], [-1.222, 5.205, 14.72], [-3.193, 3.231, 14.721], [-7.196, 9.192, 14.807], [-0.535, 2.546, 14.8], [1.392, 4.623, 14.761], [-6.58, 6.53, 14.818], [-9.253, 7.226, 14.766], [-9.829, 9.87, 14.767], [-7.89, 11.811, 14.759], [-4.529, 8.571, 14.832], [-1.805, 7.83, 14.832], [-3.859, 5.871, 14.804], [-0.668, 6.683, 16.958], [-6.702, 10.732, 16.953], [-2.672, 4.684, 16.91], [-8.72, 8.71, 16.951], [0.665, 1.338, 16.954], [-5.318, 5.325, 16.982], [2.682, 3.321, 16.968], [-3.321, 7.343, 16.982], [-8.014, 6.007, 17.106], [-1.983, 1.987, 17.082], [-6.012, 8.007, 17.073], [0.019, 3.988, 17.082], [-6.768, 4.768, 19.142], [-0.77, 0.775, 19.132], [-4.761, 6.774, 19.108], [1.227, 2.78, 19.13], [-1.423, 3.422, 19.257], [-7.444, 7.453, 19.23], [0.563, 5.443, 19.246], [-5.448, 9.458, 19.236], [-10.102, 8.099, 19.306], [-4.053, 4.071, 19.263], [-8.105, 10.099, 19.259], [-2.068, 6.058, 19.263]]}}], "notes_on_the_results": {"notes": ["in cells 1 and 3 the two interfaces together are rich in the semiconductor's anions, as the search could choose among a face's endings and add atoms; a real contact with fewer to draw on could have another barrier", "the search could add or remove atoms at the chemical potentials given, as if from a reservoir, and the interface energy includes what that gained; had the two crystals been their only source, with pure elements left over, the same cells would give 1.79 J/m², or less if those elements reacted in turn", "the calculated gap is 0.2 to 0.4 eV narrower than the measured one"]}, "run_times": ["structure search with the learned potential PET-MAD, 8 runs (91 to 184 atoms): 449 to 1,139 s each on 16 vCPUs (AMD EPYC, Intel Xeon).", "r²SCAN relaxation in our DFT code, 4 runs (91 to 184 atoms): 173 to 542 s each on 16 vCPUs (AMD EPYC, Intel Xeon).", "r²SCAN single point in our DFT code (135 atoms): 1,266 s on 16 vCPUs (AMD EPYC).", "r²SCAN single point in our DFT code, 2 runs (153 to 184 atoms): 183 to 195 s each on 60 vCPUs (AMD EPYC, Intel Xeon).", "r²SCAN single point in our DFT code (91 atoms): 178 s on 16 vCPUs (AMD EPYC)."]}